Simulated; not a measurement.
{"material": "amorphous Sb₁₅Si₁₄Se₇₁", "family": "selector and phase-change alloys", "design": {"base": "Se", "second": "Sb", "second_percent": 15, "third": "Si", "third_percent": 14, "fourth": null, "fourth_percent": 0}, "nominal_atomic_percent": {"Sb": 15.0, "Se": 71.0, "Si": 14.0}, "method": "One cell of this glass, which learned potentials quenched from the melt and DFT then relaxed. One cell's values scatter about the glass's. The melts were cooled under a load, which was chosen to bring six trial glasses near their measured densities. So fast a quench leaves more disorder than a real glass has, and the composition may really crystallise or unmix. VASP then calculated the cells in r²SCAN+rVV10 at one k-point, without spin. A cell counts as relaxed if no force is over 0.15 eV/Å. A learned potential proposes how the ions follow a strain or a field, and directions in which it slides are pinned. That can leave one cell's modulus a fifth too high. The moduli are Voigt's averages, an upper bound. Neighbours are counted within 0.4 Å of the sum of their covalent radii but not across four-membered rings, and their means are over the atoms. The mean bond length averages each kind of bond's median. The formation energy is from the elements' crystals and molecules, whose runs had their own cutoff and k-meshes, with no correction. The electrons' responses are plain r²SCAN's. The spectrum is of independent electrons on a finer mesh, with the empty bands raised by HSE06's shift. Tauc's line is fitted where α is 100,000 to 400,000 per cm. The index is at 1550 nm, from that spectrum alone. The index leaves out the defects' absorption, below the Tauc gap or under 0.25 eV in r²SCAN. A nearly gapless cell's index can be a fifth from the others'.", "check_against_measurements": {"summary": "Against measurements on chalcogenide films and glasses, this method's mean error, and its root-mean-square error in a change, were: density 3% low and 4% (32 cases, and 1 with no value); Young's modulus 14% low and 20% (32 cases); index 7% high and 11% (18 cases); dielectric constant κ 4% high and 24% (8 cases, and 2 with no value); Tauc gap 22% low and 29% (27 cases). Over amorphous materials of all sorts, they were 1% high and 2% for 50 bond lengths, and 1% high and 13% for 53 coordination numbers. Between like materials the Tauc gap did no better than predicting no change. There were too few cases to judge dielectric constant κ. No formation energy or thermal conductivity was compared.", "properties": {"density": {"bar": "met", "least_change_taken_as_resolved": "10%"}, "Young's modulus": {"bar": "missed, with an error in a change of 20%, against a bar of 13% and 44% for predicting no change", "least_change_taken_as_resolved": "22%"}, "refractive index": {"bar": "missed, with an error in a change of 11%, against a bar of 3.5% and 22% for predicting no change", "least_change_taken_as_resolved": "13%"}, "mean bond length": {"bar": "missed, with an error in a change of 2.7% among films, against a bar of 2% and 22% for predicting no change", "least_change_taken_as_resolved": "4%"}, "mean coordination number": {"bar": "missed, with an error in a change of 13% (15% among films), against a bar of 10% and 69% for predicting no change", "least_change_taken_as_resolved": "17%"}}, "failed": {"Tauc gap, between like materials": "an error in a change of 29%, against a bar of 9% and 24% for predicting no change"}}, "atoms_in_the_cell": {"Sb": 16, "Se": 73, "Si": 14}, "density_g_per_cm3": 4.17, "youngs_modulus_gpa": 13.658, "mean_coordination": 2.447, "mean_bond_length_angstrom": 2.43, "formation_energy_ev_per_atom": -0.223, "refractive_index": 2.576, "tauc_gap_ev": 1.657, "bulk_modulus_gpa": 11.891, "shear_modulus_gpa": 5.219, "electronic_dielectric_constant": 6.426, "hse06_gap_between_levels_at_gamma_ev": 1.458, "failures": [], "structure_from_the_learned_potential": {"cubic_cell_side_angstrom": 14.744, "positions_angstrom": {"Sb": [[8.834, 12.364, 10.742], [13.767, 3.267, 0.814], [6.54, 6.555, 9.443], [2.096, 8.985, 13.142], [10.43, 13.576, 7.511], [4.073, 13.988, 9.683], [0.792, 7.809, 8.637], [6.799, 9.656, 5.099], [4.753, 7.437, 0.027], [1.278, 11.945, 5.396], [3.168, 1.113, 12.901], [10.033, 1.234, 10.364], [12.474, 5.842, 11.421], [6.96, 10.725, 13.575], [4.434, 3.473, 8.271], [11.127, 5.836, 4.393]], "Se": [[13.305, 14.09, 9.939], [1.921, 14.425, 4.911], [1.444, 8.219, 6.103], [11.601, 8.115, 8.881], [10.621, 14.042, 0.749], [11.6, 10.87, 2.483], [7.185, 11.946, 2.13], [4.67, 11.906, 11.158], [10.752, 4.551, 6.788], [5.273, 5.789, 2.225], [11.012, 12.347, 12.202], [14.09, 12.2, 0.427], [2.216, 3.579, 6.817], [7.67, 13.315, 13.479], [1.617, 13.978, 11.915], [6.231, 13.77, 8.213], [1.155, 10.522, 11.256], [13.712, 6.167, 4.798], [0.158, 6.274, 12.342], [8.213, 2.254, 8.851], [0.781, 2.532, 10.232], [10.277, 7.997, 5.623], [0.033, 2.649, 3.151], [5.113, 1.056, 11.187], [9.853, 11.333, 8.565], [3.345, 2.61, 1.879], [9.197, 10.455, 0.239], [12.005, 2.836, 9.747], [8.382, 4.903, 1.848], [8.953, 1.994, 5.084], [13.438, 9.122, 14.066], [4.057, 8.856, 8.577], [11.794, 5.707, 13.955], [0.175, 9.306, 2.893], [8.804, 13.045, 5.584], [2.865, 11.21, 14.343], [6.012, 9.987, 2.499], [4.898, 7.862, 4.997], [8.765, 8.487, 3.868], [6.041, 10.113, 8.396], [4.917, 14.713, 6.457], [9.287, 2.887, 12.213], [6.627, 0.666, 2.49], [13.081, 14.223, 3.414], [5.954, 5.287, 7.251], [4.256, 14.253, 14.638], [9.509, 14.733, 4.093], [8.047, 9.998, 11.337], [2.888, 5.363, 9.884], [14.379, 0.762, 0.06], [9.688, 3.165, 0.96], [0.308, 6.181, 1.253], [4.406, 8.449, 12.148], [5.673, 13.444, 3.304], [14.181, 5.584, 8.396], [7.676, 8.621, 7.6], [6.08, 2.859, 14.455], [7.12, 7.061, 13.676], [11.635, 8.295, 11.218], [3.763, 11.277, 5.728], [12.545, 12.474, 6.485], [11.143, 2.461, 5.955], [14.172, 1.085, 7.026], [3.488, 5.343, 13.868], [13.436, 9.34, 8.162], [5.601, 2.129, 6.112], [1.116, 12.459, 7.942], [11.677, 7.513, 2.108], [8.659, 6.927, 0.677], [6.043, 4.447, 11.094], [9.049, 5.803, 9.777], [1.985, 14.145, 2.577], [11.622, 2.944, 2.293]], "Si": [[2.648, 11.958, 12.215], [9.717, 12.489, 14.066], [13.747, 6.844, 14.238], [13.477, 10.188, 1.364], [13.75, 1.491, 9.238], [5.011, 1.33, 1.012], [4.546, 4.239, 0.803], [13.752, 7.294, 2.838], [13.951, 13.673, 7.781], [0.008, 0.541, 2.264], [12.344, 12.889, 1.72], [8.122, 3.861, 10.5], [1.31, 4.289, 8.76], [3.538, 9.059, 6.345]]}}, "structure_relaxed_by_dft": {"cubic_cell_side_angstrom": 14.779, "positions_angstrom": {"Sb": [[8.575, 12.107, 10.51], [13.596, 3.684, 1.766], [6.392, 6.948, 9.257], [2.165, 8.999, 13.115], [10.543, 13.49, 7.374], [4.077, 14.21, 9.695], [1.106, 7.531, 8.552], [7.131, 9.711, 4.914], [4.645, 7.423, 0.149], [1.352, 11.936, 5.573], [3.028, 1.103, 13.028], [10.29, 1.523, 10.849], [12.734, 5.561, 11.359], [6.828, 10.513, 13.466], [4.793, 3.503, 9.068], [11.478, 6.445, 4.433]], "Se": [[13.17, 14.083, 10.0], [1.954, 14.385, 4.809], [1.701, 8.393, 6.122], [11.793, 7.723, 8.774], [10.398, 14.017, 0.444], [11.555, 10.79, 2.166], [7.044, 11.842, 1.778], [4.642, 12.075, 11.081], [9.637, 5.216, 6.951], [5.128, 5.795, 2.33], [10.819, 12.224, 11.911], [13.988, 12.416, 0.228], [2.683, 2.616, 7.583], [7.494, 13.168, 13.198], [1.551, 14.02, 11.909], [6.37, 13.902, 8.406], [1.228, 10.48, 11.173], [14.151, 6.233, 4.523], [0.356, 6.468, 12.091], [8.049, 1.953, 9.607], [0.321, 2.459, 10.591], [10.981, 8.778, 5.458], [14.66, 2.449, 3.852], [5.047, 1.132, 11.404], [9.695, 11.235, 8.222], [3.301, 2.554, 1.983], [9.132, 10.382, 14.77], [11.717, 2.716, 9.037], [8.205, 4.946, 1.919], [7.784, 2.634, 4.899], [13.394, 9.129, 13.95], [4.363, 9.307, 8.61], [12.253, 5.525, 13.955], [0.186, 9.559, 2.735], [9.469, 13.19, 5.005], [2.875, 11.262, 14.288], [6.099, 9.83, 2.486], [5.207, 7.933, 5.118], [9.233, 8.532, 3.832], [6.401, 10.42, 8.069], [5.635, 14.542, 6.251], [9.742, 3.647, 12.284], [6.521, 0.421, 2.542], [12.702, 14.007, 3.384], [5.385, 5.483, 7.43], [4.128, 14.263, 14.734], [10.533, 0.249, 4.053], [7.94, 9.72, 11.231], [2.985, 4.794, 10.463], [13.944, 1.411, 0.418], [9.757, 3.335, 1.176], [0.729, 6.454, 1.012], [4.428, 8.314, 12.144], [5.459, 13.176, 3.06], [14.727, 5.229, 8.153], [7.867, 8.577, 7.654], [6.084, 2.801, 14.65], [7.089, 7.265, 13.925], [11.572, 7.857, 11.119], [3.876, 11.38, 5.605], [12.768, 12.318, 6.665], [9.544, 2.977, 6.417], [14.3, 0.976, 7.116], [3.54, 5.278, 13.954], [13.685, 8.93, 8.143], [5.798, 2.088, 6.066], [1.278, 12.486, 8.129], [11.911, 7.297, 1.985], [8.539, 7.085, 1.005], [6.282, 4.807, 11.425], [8.932, 5.732, 9.259], [1.343, 13.937, 2.574], [11.321, 3.137, 2.928]], "Si": [[2.623, 12.006, 12.157], [9.546, 12.398, 13.783], [14.075, 6.902, 14.06], [13.549, 10.324, 1.119], [13.587, 1.43, 9.224], [4.965, 1.247, 1.093], [4.515, 4.177, 0.905], [14.108, 7.41, 2.587], [14.097, 13.62, 7.947], [14.415, 0.684, 2.49], [12.071, 12.847, 1.393], [8.162, 3.961, 10.668], [1.498, 3.795, 9.088], [3.813, 9.217, 6.358]]}}, "run_times": ["melt and quench on a learned NEP in LAMMPS, and an anneal on PET-MAD-S 1.6, 6 runs (97 to 103 atoms): 832 to 918 s each on 4 vCPUs (AMD EPYC).", "r²SCAN+rVV10 relaxation in VASP, 6 runs (97 to 103 atoms): 662 to 4,648 s each on 16 vCPUs (AMD EPYC, Intel Xeon).", "r²SCAN response to a field in VASP, with no result, 3 runs: 78 to 174 s each on 16 vCPUs (AMD EPYC, Intel Xeon).", "r²SCAN+rVV10 elastic constants in VASP, 6 runs (97 to 103 atoms): 807 to 1,381 s each on 16 vCPUs (AMD EPYC, Intel Xeon).", "HSE06 levels in VASP, 4 runs (97 to 103 atoms): 200 to 1,082 s each on 16 vCPUs (AMD EPYC, Intel Xeon).", "r²SCAN optical spectrum in VASP, 4 runs (97 to 103 atoms): 826 to 1,180 s each on 16 vCPUs (AMD EPYC).", "r²SCAN response to a field in VASP (103 atoms): 1,242 s on 16 vCPUs (Intel Xeon).", "r²SCAN+rVV10 force constants in VASP (103 atoms): 917 s on 16 vCPUs (AMD EPYC)."]}